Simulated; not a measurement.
{"formula": "YCo2In", "space_group": "Pmma", "property": "phonon spectrum", "method": {"name": "harmonic phonons by finite displacements in r²SCAN", "program": "13 for the dynamical matrices, with our own scripts for the force constants, their interpolation and the sums", "known_error": "In our tests of r²SCAN, 11 of 136 crystals with a measured structure had an imaginary mode, and in 7 crystals whose lowest mode was at 20i to 73i cm⁻¹, VASP's lay within 9 cm⁻¹ of it. Those tests had phonopy's usual interpolation, and not this one, which hasn't been tested against measurement. It's least sure for the softest sound waves, which it can make too stiff or too soft, above all in layers, chains or molecules."}, "notes": ["The force constants are from frozen waves at 9 distinct wavevectors, on a superlattice that is at least 12 Å across.", "The electrons are smeared by 0.15 eV, which weakens any anomaly that comes from the Fermi surface.", "The zone's boundary is listed only where a wave doubles the cell.", "The k-points can move a metal's low modes far: in our tests a denser mesh raised one by half in one metal, and made a large imaginary one real in another.", "A negative frequency is an imaginary one.", "Wavevectors q are in the reciprocal axes of the conventional cell.", "The remaining notes are on the crystal's structure and ground state.", "r²SCAN puts the magnetic metals Cr, Fe and Co too low in energy beside many of their compounds, so one that has been made can seem unstable, most of all where that element is among its competing phases.", "r²SCAN can give a metal moments that are too large, or that the real one lacks, and can choose the wrong order."], "caution": "Some of these results are doubtful; see the notes after them.", "structure": {"cell": {"a": 4.982, "b": 4, "c": 7.289}, "sites": [["Y", "2e", 0.25, 0, 0.2917], ["Co", "2b", 0, 0.5, 0], ["Co", "2e", 0.25, 0, 0.9179], ["In", "2f", 0.25, 0.5, 0.6494]], "relaxed_in": "r²SCAN", "starting_structure": "a calculated one from the Materials Project"}, "values": {"has_imaginary_modes": true, "most_imaginary_frequency_cm-1": -78, "most_imaginary_at": "q = (0, 0, 1/2)", "highest_frequency_cm-1": 273, "optical_frequencies_at_gamma_cm-1": [-76, 88, 97, 102, 102, 102, 123, 136, 140, 164, 167, 170, 181, 193, 193, 194, 207, 210, 216, 262, 266], "frequencies_at_zone_boundary_cm-1": {"q = (0, 0, 1/2)": [-78, 38, 52, 56, 88, 90, 107, 108, 108, 111, 128, 137, 138, 165, 182, 184, 187, 196, 207, 208, 210, 215, 262, 266], "q = (0, 1/2, 1/2)": [-71, 65, 95, 103, 105, 109, 123, 134, 141, 143, 144, 145, 146, 156, 156, 170, 177, 180, 189, 198, 220, 223, 238, 273], "q = (0, 1/2, 0)": [-69, 94, 99, 103, 104, 112, 119, 122, 128, 131, 143, 149, 152, 156, 158, 174, 177, 181, 186, 202, 220, 224, 238, 273], "q = (1/2, 0, 0)": [45, 45, 95, 95, 100, 100, 112, 112, 119, 119, 143, 143, 151, 151, 165, 165, 180, 180, 201, 201, 220, 220, 246, 246], "q = (1/2, 1/2, 1/2)": [66, 66, 74, 74, 102, 102, 108, 108, 143, 143, 158, 158, 162, 162, 170, 170, 177, 177, 189, 189, 237, 237, 249, 249], "q = (1/2, 1/2, 0)": [70, 70, 82, 82, 102, 102, 109, 109, 143, 143, 156, 156, 158, 158, 174, 174, 177, 177, 191, 191, 237, 237, 248, 248], "q = (1/2, 0, 1/2)": [74, 74, 99, 99, 100, 100, 115, 115, 118, 118, 122, 122, 152, 152, 163, 163, 181, 181, 207, 207, 219, 219, 245, 245]}, "dispersion_cm-1": {"(ζ, 0, 0)": {"ζ = 0": [-76, 0, 0, 0, 88, 97, 102, 102, 102, 123, 136, 140, 164, 167, 170, 181, 193, 193, 194, 207, 210, 216, 262, 266], "ζ = 1/8*": [-72, 23, 28, 40, 90, 98, 102, 102, 105, 122, 139, 139, 163, 165, 170, 182, 190, 194, 195, 200, 206, 223, 259, 265], "ζ = 1/4*": [-59, 48, 55, 76, 90, 97, 103, 110, 114, 118, 135, 145, 155, 166, 170, 182, 183, 185, 196, 200, 204, 231, 249, 260], "ζ = 3/8*": [-31, 72, 77, 78, 104, 104, 106, 111, 113, 128, 132, 143, 149, 167, 169, 170, 173, 183, 199, 201, 208, 235, 239, 253], "ζ = 1/2": [45, 45, 95, 95, 100, 100, 112, 112, 119, 119, 143, 143, 151, 151, 165, 165, 180, 180, 201, 201, 220, 220, 246, 246]}, "(0, ζ, 0)": {"ζ = 0": [-76, 0, 0, 0, 88, 97, 102, 102, 102, 123, 136, 140, 164, 167, 170, 181, 193, 193, 194, 207, 210, 216, 262, 266], "ζ = 1/8*": [-75, 27, 35, 47, 90, 96, 104, 106, 113, 123, 136, 140, 163, 167, 170, 180, 188, 192, 193, 207, 210, 211, 265, 266], "ζ = 1/4*": [-73, 53, 66, 78, 97, 103, 110, 116, 121, 135, 136, 145, 157, 167, 168, 172, 177, 190, 194, 201, 203, 214, 261, 270], "ζ = 3/8*": [-70, 78, 92, 95, 104, 111, 117, 118, 126, 133, 144, 149, 156, 161, 164, 169, 172, 183, 194, 201, 206, 218, 251, 272], "ζ = 1/2": [-69, 94, 99, 103, 104, 112, 119, 122, 128, 131, 143, 149, 152, 156, 158, 174, 177, 181, 186, 202, 220, 224, 238, 273]}, "(0, 0, ζ)": {"ζ = 0": [-76, 0, 0, 0, 88, 97, 102, 102, 102, 123, 136, 140, 164, 167, 170, 181, 193, 193, 194, 207, 210, 216, 262, 266], "ζ = 1/8*": [-76, 15, 15, 26, 83, 98, 100, 103, 106, 124, 134, 140, 163, 164, 169, 185, 193, 193, 197, 208, 210, 216, 262, 266], "ζ = 1/4*": [-77, 27, 29, 52, 75, 94, 104, 104, 109, 125, 128, 139, 151, 165, 172, 186, 191, 194, 202, 208, 210, 215, 262, 266], "ζ = 3/8*": [-78, 35, 42, 65, 74, 91, 106, 107, 110, 118, 127, 137, 141, 165, 177, 187, 187, 195, 206, 208, 210, 215, 262, 266], "ζ = 1/2": [-78, 38, 52, 56, 88, 90, 107, 108, 108, 111, 128, 137, 138, 165, 182, 184, 187, 196, 207, 208, 210, 215, 262, 266]}}, "density_of_states": {"bin_width_cm-1": 20, "percent_of_modes": [0, 1, 2, 6, 9, 14, 9, 12, 13, 12, 6, 5, 5, 3], "percent_imaginary": 2.6}, "mean_frequency_cm-1": null, "zero_point_energy_meV_per_atom": null, "vibrational_entropy_J_per_K_mol_atoms": null, "isochoric_heat_capacity_J_per_K_mol_atoms": null}, "ground_state": {"method": "r²SCAN", "program": "our DFT code", "energy_above_hull_meV_per_atom": 23, "magnetic_order": "antiferromagnetic", "kind_of_order_is_decided_in_this_method": false}, "notes_on_the_results": {"notes": ["For the interpolation, each force constant is shared among its pair's periodic images, with weights that fall as the seventh power of their distance, and the shares are then adjusted to meet Born and Huang's conditions of rotational invariance and zero stress. That leaves the modes at the superlattice's own wavevectors as they were calculated.", "The structure was relaxed with older ones.", "The imaginary modes weren't calculated again with more k-points, although too few can make one where the bands are steep.", "There are imaginary modes at 5 of the 9 wavevectors that were calculated. The lowest calculated mode is 78i cm⁻¹ at q = (0, 0, 1/2). It has 56% of its kinetic energy on Co and 34% on Y, and moves the atoms mostly along a. Co moves furthest. So in r²SCAN the crystal would distort at 0 K, but that functional can invent such a mode in a magnetic metal. In our test it gave a stable ferromagnet (hcp Co) a mode of about 250i cm⁻¹ in two codes, where PBEsol has a real one at 266 cm⁻¹.", "The sums over the modes don't count as values, since they need every mode to be real. With every imaginary mode, which is 2.6% of all, taken as a real one of the same size, the sums over the zone give a mean frequency of 150 cm⁻¹, a zero-point energy of 27.9 meV per atom, and at 298 K an entropy of 35.8 and a heat capacity of 23.7 J/(K·mol of atoms).", "The forces are those of its calculated antiferromagnetic order at 0 K.", "The dispersion's lines are in the reciprocal axes of the conventional cell, and run from Γ up to the wave that doubles the primitive cell. A point with * is interpolated, which is least sure for the lowest branches, and can make a real mode imaginary, or an imaginary one real.", "The remaining notes are on the crystal's structure and ground state.", "The magnetic order is undecided, since the lowest states are too close to rank with confidence."]}, "run_times": {"this_property": ["Our DFT code, r²SCAN single point, 43 runs (spin-polarised): from 40 s (16 atoms, 360 k-points) to 16 min (64 atoms, 90 k-points) on 16 vCPUs, summing to 4.5 h.", "Our DFT code, r²SCAN single point, 2 runs (16 atoms, 360 k-points, spin-polarised): 2.0 to 5.3 min each on 8 vCPUs.", "Our DFT code, r²SCAN single point, 7 runs (64 atoms, 90 k-points, spin-polarised): 2.5 to 12 min each on 60 vCPUs, summing to 64 min.", "phonopy, phonon spectrum and thermal properties from given force constants, 2 runs (8 atoms): 1 to 2 s each on 1 vCPU (Intel Xeon).", "phonopy, phonon density of states from given force constants (8 atoms): 1 s on 1 vCPU (Intel Xeon).", "phonopy, phonon dispersion from given force constants (8 atoms): 1 s on 1 vCPU (Intel Xeon).", "Together these used 137 vCPU-hours."]}}